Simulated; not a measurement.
{"molecule": "WO2Me2", "what": "The cross section and rate for the ionisation of dimethyldioxotungsten by electrons, with its polarisability, in the gas", "formula": "C2H6O2W", "ligands": {"Me": "methyl"}, "about": "Each species is calculated as one molecule in vacuum, in its lowest form found. Molecules are chosen to fill series, and some have never been made.", "series": ["The ions of MO2Me2, in the gas", "The ions of WO2X2, in the gas", "The ions of WOₙMe2, in the gas", "The ions of WO2Meₙ, in the gas"], "method": {"structure": "The lowest form found of the neutral, a singlet, from starts that the learned potential OrbMol-v2 proposed. It was relaxed in ωB97X-D3(BJ), in PySCF.", "cross_section": "The binary-encounter-Bethe (BEB) model of Kim and Rudd (Phys. Rev. A 50, 3954), a formula with no fitted constant, on the binding and kinetic energies of Hartree–Fock orbitals from PySCF 2.15.1. Those are in def2-TZVP. The level with the largest share (99%) of the orbital that ωB97X-D3(BJ)'s ion lacks is moved to ωB97M-V's vertical ionisation energy, as is any that lies above that, and the others keep Hartree–Fock's energies, which are often too deep. The rates depend strongly on those levels, so they're rougher than the peak. It's the total over all the ions that a collision gives, but leaves out excitation followed by autoionisation. Orbitals of like energies are listed together. Atoms beyond Ne have that basis uncontracted, and SBKJC core potentials, after Huo and Kim (Chem. Phys. Lett. 319, 576). Ionisation from those cores is left out.", "on_G₀W₀'s_levels": "The same sum, on ωB97X-D3(BJ)'s orbitals in that basis, with their binding energies from PySCF's G₀W₀ (density-fitted, by analytic continuation), and with no level moved. Each estimates a band of the photoelectron spectrum, without spin–orbit coupling, though beyond about 20 eV a real band often breaks up into satellites. Levels that DFT puts deeper than 40 eV only keep DFT's energies, and are marked so. A level's make-up is Löwdin's, in the free atoms' orbitals.", "dipole_and_polarisability": "ωB97M-V without its VV10 term, in PySCF, with all electrons in x2c-TZVPPall and diffuse functions. The polarisability is the electronic part alone, from the dipole in small static fields."}, "checks_against_measurements": ["On 1 measured peak cross section of a transition metal's compound, BEB on Hartree–Fock's levels is off by 0.30 Å² (2.0%), but that is too few to judge. BEB on G₀W₀'s levels is off by 9.7%.", "The rates, and the cross sections away from the peak, aren't checked.", "On 23 measured first photoelectron bands of transition metals' compounds (mostly closed shells), G₀W₀ is off by a mean of 0.25 eV (2.6%) and at most 0.7 eV, which passes the limit of 5% that was set beforehand. Their deeper levels aren't checked.", "On 16 measured polarisabilities (of hydrides, halides, three metallocenes and OsO4), ωB97M-V is off by a mean of 0.31 Å³ (3.6%), which passes the limit of 6% that was set beforehand, as do its trends. It had no case like this one, so this counts as unchecked."], "doubts": ["Some of these results are doubtful; see the notes after them."], "vertical_ionisation_energy_eV": {"ωB97M-V": 10.94, "PBE0-D3(BJ)": 10.71, "r²SCAN-D4": 10.62, "B2GP-PLYP-D3(BJ)": 11.26, "CCSD(T)": 11.06}, "Hartree–Fock_orbitals_[binding_eV,kinetic_eV,electrons]": [[12.1, 42.2, 2], [12.7, 61.8, 2, "moved to the ionisation energy"], [13.3, 31.6, 2], [14.1, 58.9, 2], [14.2, 46.8, 4], [15.2, 53.0, 2], [16.1, 27.0, 4], [16.2, 55.0, 2], [16.3, 28.5, 2], [16.5, 35.3, 2], [26.1, 33.8, 4], [33.7, 81.4, 4], [56.8, 49.7, 6], [97.0, 36.8, 2], [305.8, 435.9, 4], [559.8, 794.6, 4]], "BEB_cross_section_Å²": {"12 eV": 0.0734, "15 eV": 0.716, "20 eV": 3.23, "30 eV": 7.21, "50 eV": 10.8, "70 eV": 11.9, "100 eV": 11.9, "200 eV": 9.94, "500 eV": 6.06, "1000 eV": 3.73}, "its_peak": {"eV": 85, "Å²": 12.0}, "BEB_rate_coefficient_for_Maxwellian_electrons_m³_per_s": {"kT = 2 eV": {"value": 1.1e-16, "with_the_methods'_highest_and_lowest_ionisation_energies": [1.1e-16, 1.2e-16]}, "kT = 3 eV": {"value": 1.3e-15, "with_the_methods'_highest_and_lowest_ionisation_energies": [1.2e-15, 1.3e-15]}, "kT = 5 eV": {"value": 1.1e-14, "with_the_methods'_highest_and_lowest_ionisation_energies": [1.1e-14, 1.1e-14]}, "kT = 10 eV": {"value": 6.9e-14, "with_the_methods'_highest_and_lowest_ionisation_energies": [6.9e-14, 7e-14]}}, "on_G₀W₀'s_levels": {"G₀W₀_levels_[binding_eV,kinetic_eV,electrons,make-up]": [[11.0, 43.7, 2, "50% C 2p, 38% O 2p"], [11.2, 64.8, 2, "98% O 2p"], [12.1, 32.3, 2, "65% C 2p"], [12.5, 61.6, 2, "77% O 2p"], [12.9, 47.8, 4, "49% O 2p, 24% W 5d"], [13.4, 57.0, 2, "55% O 2p"], [14.1, 53.2, 2, "61% O 2p, 30% W 5d"], [14.7, 28.5, 2, "53% C 2p, 31% H 1s"], [15.1, 29.6, 6, "48% C 2p, 28% H 1s"], [22.8, 34.6, 4, "52% C 2s, 40% H 1s"], [28.0, 82.9, 4, "81% O 2s"], [50.8, 49.7, 6, "96% W 5p", "DFT's"], [86.4, 37.2, 2, "95% W 5s", "DFT's"], [279.8, 435.5, 4, "99% C 1s", "DFT's"], [523.3, 793.9, 4, "100% O 1s", "DFT's"]], "BEB_cross_section_Å²": {"12 eV": 0.141, "15 eV": 1.35, "20 eV": 4.58, "30 eV": 9.07, "50 eV": 12.9, "70 eV": 13.9, "100 eV": 13.8, "200 eV": 11.3, "500 eV": 6.84, "1000 eV": 4.19}, "its_peak": {"eV": 80, "Å²": 14.0}, "BEB_rate_coefficient_for_Maxwellian_electrons_m³_per_s": {"kT = 2 eV": 1.9e-16, "kT = 3 eV": 2e-15, "kT = 5 eV": 1.5e-14, "kT = 10 eV": 8.9e-14}, "agreement": "Its first level, at 10.99 eV, is within 1% of ωB97M-V's vertical ionisation energy without its spin–orbit shift. Its peak is 16% above that on Hartree–Fock's levels, and its rate at kT = 3 eV is 56% above theirs."}, "in_ωB97M-V": {"dipole_moment_D": 3.82, "mean_polarisability_Å³": 10.5}, "atoms_in_ωB97X-D3(BJ)_Å": "W 0.000 0.000 0.000; O 1.217 -0.100 1.181; O -0.639 1.573 -0.061; C -1.548 -1.341 0.507; H -1.972 -1.128 1.491; H -1.154 -2.363 0.519; H -2.351 -1.272 -0.234; C 0.841 -0.461 -1.880; H 1.231 -1.484 -1.862; H 1.661 0.212 -2.140; H 0.071 -0.380 -2.655", "notes_on_the_results": {"doubts": ["In the reference determinant of B2GP-PLYP-D3(BJ), WO2Me2⁺ at the neutral's structure is a mixture of spins (⟨S²⟩ is 0.91, against 0.75 for a pure doublet), which makes B2GP-PLYP-D3(BJ) less sure."]}, "run_times": ["ωB97X-D3(BJ) relaxations of a neutral species, with its vibrations, and its single points in four functionals and with spin–orbit coupling, and its ions at that structure, its Hartree–Fock orbitals and its dipole in small fields, in PySCF (11 atoms): 1,016 s on 8 vCPUs (AMD EPYC).", "ωB97X-D3(BJ) single points of a neutral and its cation, with the neutral's Hartree–Fock orbitals and G0W0 levels, in PySCF (11 atoms): 88 s on 4 vCPUs (Intel Xeon)."]}